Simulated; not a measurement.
{"formula": "CuAu2F8", "space_group": "P-1", "property": "relaxed structure and formation energy", "method": {"name": "r²SCAN+rVV10", "program": "our DFT code", "known_error": "On layered crystals in our tests, it missed measured formation enthalpies by 0.08 eV per atom and volumes by 1.9% on average; but in 131 F-rich crystals, r²SCAN+rVV10, mostly without a U, made every volume smaller than the measured one, by 6% on average. Its competing phases and elements may have used any of our builds. Put on one zero, their energies agreed within 0.13 meV per atom in nine of ten, but about one magnetic run in fifty ended in another state."}, "notes": ["A learned potential took the relaxation's first steps, and DFT finished it. No distortion of lower symmetry was looked for, except any that an order of spins or orbitals brings, so the crystal may be unstable against one.", "The values with spin–orbit coupling rest on a further run, with no atom moved and the spins started along c. All the others leave it out. In our tests on six compounds, our DFT code and VASP differed by 0.01 eV per atom on average in the coupling's effect on the formation energy.", "The hull is built from a list of measured and predicted phases of these elements, in the same method. Most of those were relaxed by a learned potential and then loosely by DFT, which in a few left the potential's cell as it was.", "In our tests the cohesive energies of 22 transition metals missed by 0.4 eV per atom on average, and a compound carries its elements' errors in proportion.", "A label such as F1 counts that element's sites, in the structure's order.", "The formation energy is relative to fcc Cu, fcc Au and F₂ molecules.", "Without a U, the gap in r²SCAN+rVV10 of a compound with moments on an open d shell can be several times too narrow.", "r²SCAN+rVV10 can choose the wrong magnetic order, or give one to a crystal that really has none."], "caution": "Some of these results are doubtful; see the notes after them.", "structure": {"cell": {"a": 5.362, "b": 5.16, "c": 5.606, "alpha": 84.06, "beta": 71.53, "gamma": 81.27}, "sites": [["Cu", "1a", 0, 0, 0], ["Au", "2i", 0.3525, 0.2544, 0.3249], ["F", "2i", 0.0626, 0.2495, 0.6335], ["F", "2i", 0.1114, 0.2735, 0.1198], ["F", "2i", 0.341, 0.7752, 0.981], ["F", "2i", 0.4089, 0.7532, 0.4833]], "relaxed_in": "r²SCAN+rVV10", "before_relaxation": {"source": "a calculated one from the Alexandria database", "space_group": "P-1", "cell": {"a": 5.523, "b": 5.532, "c": 5.79, "alpha": 87.83, "beta": 71.36, "gamma": 82.23}, "sites": [["Cu", "1a", 0, 0, 0], ["Au", "2i", 0.3512, 0.2406, 0.3437], ["F", "2i", 0.0524, 0.2412, 0.638], ["F", "2i", 0.1278, 0.2521, 0.128], ["F", "2i", 0.3315, 0.7853, 0.9501], ["F", "2i", 0.4336, 0.7524, 0.4494]]}}, "values": {"formation_energy_eV_per_atom": -1.367, "energy_above_hull_meV_per_atom": 15, "cohesive_energy_eV_per_atom": 3.08, "band_gap_eV": 1.02, "gap_is_direct": false, "least_direct_gap_eV": 1.07, "density_g_per_cm3": 6.97, "volume_Å3_per_atom": 13.2, "magnetic_order": "ferromagnetic", "kind_of_order_is_decided_in_this_method": false, "net_moment_μB_per_formula_unit": 1.0, "formation_energy_with_spin_orbit_eV_per_atom": -1.387, "band_gap_with_spin_orbit_eV": 1.02, "dimensions_of_bonding": 2, "is_polar": false, "nearest_neighbours_Å": {"Cu–F": 1.87, "Au–F": 1.91}, "neighbours": {"Cu": "6 F (2 at 1.87, 2 at 1.99 and 2 at 2.27 Å) [CuF₆ octahedron, uneven bonds, angles 73 to 107°]", "Au": "5 F (4 at 1.91 to 1.97 and 1 at 2.65 Å) [AuF₄ square; 1 more F at 2.89 Å]", "F1": "1 Au at 1.93 Å and 1 Cu at 2.27 Å (Au–F–Cu 133°)", "F2": "1 Cu at 1.87 Å and 1 Au at 1.97 Å (Cu–F–Au 129°)", "F3": "1 Au at 1.96 Å and 1 Cu at 1.99 Å (Au–F–Cu 124°)", "F4": "2 Au at 1.91 and 2.65 Å (103° apart)"}, "shortest_distances_of_other_pairs_Å": {"Cu–Au": 3.47, "Au–Au": 3.59}, "lowest_mixture_of_other_formulas": [{"formula": "CuAuF5", "space_group": "P-1", "share_of_atoms": 0.636, "formation_energy_eV_per_atom": -1.48, "structure_is_from": "the Materials Project"}, {"formula": "AuF3", "space_group": "P6_122", "share_of_atoms": 0.364, "formation_energy_eV_per_atom": -1.153, "structure_is_from": "the Materials Project"}], "energy_above_that_mixture_meV_per_atom": -6}, "notes_on_the_results": {"notes": ["Another state ties with parallel spins, which are shown by convention.", "The lowest orders that were compared lie within 1 meV per magnetic atom of each other, so in this method the crystal would order only below about 10 K, if at all, unless other pairs of spins couple more strongly.", "Through its 6 F, Cu shares corners with 6 Au. Through its 5 F, Au shares an edge with 1 Au, and corners with 3 Cu.", "The strongest bonds, judged by their lengths, form layers, and the shortest contact between those is F–F at 2.66 Å.", "The crystal lies 15 meV per atom above another structure of this formula, one built by analogy with a form of AgAu₂F₈, in space group P2_1/c. That structure has a formation energy of −1.382 eV per atom and 13.1 Å³ per atom, and is listed with 22 atoms in its primitive cell. On its own mesh of k-points, that structure's gap is 1.0 eV in r²SCAN+rVV10 (a full calculation may find another magnetic order, and a gap that differs by about 1 eV).", "The magnetic order is undecided, since the lowest states are too close to rank with confidence.", "The gap depends on the order: in r²SCAN+rVV10 and on the same k-points, another state, with opposed spins and no net moment, has a gap that is 0.07 eV wider.", "The band gap is indirect, from the zone-boundary point k = (0.5, 0, 0.5) to a point near k = (0.18, 0.33, 0.23). Both edges of the gap belong to the minority spin. The least direct gap within one spin lies at a point near k = (0.18, 0.37, 0.2). Here k is in the reciprocal axes of the conventional cell."]}, "run_times": {"relaxation_and_ground_state": ["The learned potential PET-MAD, first guess at the structure, which DFT may not use (11 atoms): 14 s on 4 vCPUs (AMD EPYC).", "Our DFT code, r²SCAN+rVV10 single point, 21 runs (spin-polarised): from 6 s (11 atoms, 72 k-points, light settings) to 20 s (22 atoms, 84 k-points, light settings) on 16 vCPUs, summing to 3.6 min.", "Our DFT code, r²SCAN+rVV10 single point (11 atoms, 72 k-points, light settings): 9 s on 4 vCPUs (AMD EPYC).", "Our DFT code, r²SCAN+rVV10 relaxation, 5 runs (spin-polarised): from 17 s (22 atoms, 48 k-points, 2 steps) to 31 s (11 atoms, 140 k-points, 11 steps) on 16 vCPUs (AMD EPYC), summing to 1.9 min.", "Our DFT code, r²SCAN+rVV10 single point with band energies, 4 runs (11 atoms, spin-polarised): from 7 s (48 k-points, bands at 19 k-points) to 23 s (280 k-points, bands at 200 k-points) on 16 vCPUs (AMD EPYC), summing to 63 s.", "Our DFT code, r²SCAN+rVV10+SOC single point with band energies (11 atoms, 48 k-points, bands at 19 k-points): 17 s on 16 vCPUs (AMD EPYC).", "Together these used 1.8 vCPU-hours."]}}